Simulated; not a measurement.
{"material": "amorphous Hf₅₂Zr₂₄Ta₁₅Al₉ oxide", "family": "amorphous high-κ oxides", "design": {"base": "Hf", "second": "Al", "second_percent": 9, "third": "Zr", "third_percent": 24, "fourth": "Ta", "fourth_percent": 15, "nitrogen": 0}, "nominal_atomic_percent": {"Al": 2.97, "Hf": 17.16, "O": 67.0, "Ta": 4.95, "Zr": 7.92}, "method": "One cell of this glass, which learned potentials quenched from the melt and DFT then relaxed. One cell's values scatter about the glass's. Springs kept the hot anions from pairing. So fast a quench leaves more disorder than a real glass has, and the composition may really crystallise or unmix. VASP then calculated the cells in r²SCAN+rVV10 at one k-point, without spin. A cell counts as relaxed if no force is over 0.15 eV/Å. A learned potential proposes how the ions follow a strain or a field, and directions in which it slides are pinned. That can leave one cell's modulus a fifth too high. The moduli are Voigt's averages, an upper bound. Neighbours are counted within 1.32 times the cation's usual distance to its three nearest anions, and their means are over the cations. The mean bond length averages each kind of bond's median. The formation energy is from the elements' crystals and molecules, whose runs had their own cutoff and k-meshes, with no correction. The electrons' responses are plain r²SCAN's. The spectrum is of independent electrons on a finer mesh, with the empty bands raised by HSE06's shift. Tauc's line is fitted where α is 30,000 to 200,000 per cm, and no gap is given where it ends well below the cells' lowest transitions. The index is at 633 nm, from ε∞ in a finite field, with that spectrum's dispersion.", "check_against_measurements": {"summary": "Against measurements on dense films and bulk glasses of oxides and oxynitrides, this method's mean error, and its root-mean-square error in a change, were: density 1% low and 5% (45 cases); Young's modulus 18% low and 21% (29 cases); index 1% high and 3% (34 cases); dielectric constant κ 3% low and 37% (76 cases); Tauc gap 13% low and 23% (31 cases, and 1 with no value). Over amorphous materials of all sorts, they were 1% high and 2% for 50 bond lengths, and 1% high and 13% for 53 coordination numbers. No formation energy or thermal conductivity was compared.", "properties": {"density": {"bar": "met", "least_change_taken_as_resolved": "12%"}, "Young's modulus": {"bar": "missed, with an error in a change of 21% (23% among films), against a bar of 11% and 64% for predicting no change", "least_change_taken_as_resolved": "26%"}, "refractive index": {"bar": "missed, with an error in a change of 4.1% among films, against a bar of 3.5% and 19% for predicting no change", "least_change_taken_as_resolved": "7%"}, "dielectric constant κ": {"bar": "missed, with an error in a change of 37% (45% among films), against a bar of 15% and 90% for predicting no change", "least_change_taken_as_resolved": "57%"}, "Tauc gap": {"bar": "missed, with an error in a change of 23%, against a bar of 9% and 39% for predicting no change", "least_change_taken_as_resolved": "26%"}, "mean bond length": {"bar": "missed, with an error in a change of 2.7% among films, against a bar of 2% and 22% for predicting no change", "least_change_taken_as_resolved": "4%"}, "mean coordination number": {"bar": "missed, with an error in a change of 13% (15% among films), against a bar of 10% and 69% for predicting no change", "least_change_taken_as_resolved": "17%"}}}, "atoms_in_the_cell": {"Al": 3, "Hf": 17, "O": 67, "Ta": 5, "Zr": 8}, "density_g_per_cm3": 7.945, "youngs_modulus_gpa": 138.047, "mean_coordination": 6.121, "mean_bond_length_angstrom": 2.069, "formation_energy_ev_per_atom": -3.554, "static_dielectric_constant": 20.522, "refractive_index": 2.111, "tauc_gap_ev": 4.886, "bulk_modulus_gpa": 118.007, "shear_modulus_gpa": 52.89, "electronic_dielectric_constant": 4.312, "hse06_gap_between_levels_at_gamma_ev": 4.432, "failures": [], "structure_from_the_learned_potential": {"cubic_cell_side_angstrom": 10.718, "positions_angstrom": {"Al": [[9.033, 8.766, 6.849], [9.678, 4.934, 2.307], [6.324, 8.746, 6.875]], "Hf": [[10.192, 9.133, 0.785], [5.159, 7.485, 9.485], [4.095, 0.062, 7.351], [7.473, 10.716, 2.255], [9.211, 2.943, 5.094], [2.492, 5.663, 8.607], [1.663, 8.951, 8.799], [2.114, 6.898, 1.082], [7.475, 5.574, 7.168], [2.807, 3.184, 5.772], [2.267, 0.914, 10.63], [3.111, 7.787, 6.056], [4.826, 3.506, 8.958], [0.656, 5.636, 5.122], [7.702, 7.186, 4.047], [4.427, 5.281, 3.829], [7.99, 2.62, 0.001]], "O": [[9.835, 4.58, 4.061], [0.512, 4.799, 8.728], [4.268, 6.426, 5.418], [7.51, 1.233, 9.032], [8.352, 5.564, 9.244], [6.666, 1.121, 0.725], [6.887, 8.834, 2.792], [5.348, 9.449, 8.535], [6.018, 0.795, 6.057], [0.606, 5.478, 1.721], [3.736, 2.421, 10.26], [1.67, 10.211, 4.393], [9.289, 2.997, 9.313], [3.714, 0.587, 1.236], [6.135, 7.074, 7.562], [3.961, 9.04, 3.014], [0.751, 3.611, 6.096], [5.522, 3.579, 2.844], [0.858, 10.032, 10.391], [2.332, 4.717, 4.398], [1.294, 7.151, 9.739], [6.079, 3.47, 10.627], [9.219, 4.283, 6.801], [8.613, 6.446, 2.294], [8.428, 1.56, 3.496], [0.871, 8.255, 1.993], [9.889, 7.134, 4.526], [8.566, 4.291, 1.037], [1.098, 2.549, 10.536], [5.82, 6.57, 0.62], [4.659, 9.185, 6.132], [3.598, 1.769, 4.242], [0.039, 1.581, 4.551], [2.046, 9.547, 6.9], [5.649, 0.783, 2.973], [3.525, 6.409, 2.361], [1.722, 7.404, 4.585], [7.258, 2.94, 5.489], [2.965, 10.588, 9.063], [9.61, 7.387, 0.001], [1.312, 0.669, 1.974], [10.161, 9.636, 5.742], [6.621, 3.7, 7.848], [3.617, 7.923, 0.225], [8.344, 9.794, 0.545], [4.671, 3.79, 5.348], [5.112, 1.676, 8.081], [7.28, 5.688, 5.238], [3.038, 3.233, 1.972], [7.741, 9.624, 7.753], [9.238, 1.367, 1.069], [9.72, 9.99, 2.706], [4.525, 5.536, 9.115], [2.712, 1.262, 6.458], [5.854, 6.663, 3.236], [0.621, 1.511, 7.926], [9.054, 1.722, 6.794], [10.452, 8.674, 8.233], [3.293, 7.612, 8.182], [0.045, 3.154, 2.243], [1.5, 6.348, 6.881], [7.581, 8.523, 5.571], [3.103, 3.893, 7.707], [2.433, 5.105, 10.676], [9.019, 6.97, 7.157], [7.181, 7.904, 9.77], [5.687, 9.296, 0.588]], "Ta": [[10.45, 3.195, 7.934], [10.334, 1.328, 2.613], [7.08, 1.859, 7.26], [5.136, 8.026, 1.917], [1.567, 3.814, 1.093]], "Zr": [[0.764, 0.422, 6.187], [5.676, 2.227, 4.407], [3.159, 0.146, 3.152], [6.993, 9.974, 9.748], [10.08, 6.619, 8.844], [0.281, 8.72, 4.002], [4.955, 2.312, 1.279], [7.802, 6.305, 0.354]]}}, "structure_relaxed_by_dft": {"cubic_cell_side_angstrom": 10.676, "positions_angstrom": {"Al": [[8.992, 8.75, 6.82], [9.65, 4.913, 2.296], [6.29, 8.725, 6.83]], "Hf": [[10.14, 9.107, 0.767], [5.129, 7.465, 9.422], [4.09, 0.063, 7.3], [7.445, 0.003, 2.269], [9.179, 2.942, 5.103], [2.487, 5.642, 8.566], [1.673, 8.925, 8.768], [2.1, 6.889, 1.06], [7.441, 5.53, 7.142], [2.789, 3.175, 5.733], [2.242, 0.923, 10.565], [3.093, 7.761, 6.002], [4.805, 3.492, 8.912], [0.637, 5.624, 5.102], [7.677, 7.142, 4.031], [4.405, 5.232, 3.795], [7.951, 2.607, 0.012]], "O": [[9.792, 4.562, 4.048], [0.52, 4.796, 8.708], [4.241, 6.378, 5.388], [7.516, 1.226, 9.053], [8.309, 5.543, 9.195], [6.617, 1.13, 0.761], [6.848, 8.776, 2.771], [5.32, 9.397, 8.466], [5.953, 0.762, 6.063], [0.609, 5.476, 1.715], [3.678, 2.462, 10.226], [1.682, 10.174, 4.38], [9.26, 3.002, 9.3], [3.702, 0.592, 1.206], [6.118, 7.047, 7.513], [3.915, 8.964, 2.989], [0.732, 3.581, 6.078], [5.536, 3.559, 2.842], [0.851, 10.006, 10.341], [2.315, 4.698, 4.371], [1.285, 7.132, 9.699], [6.047, 3.463, 10.584], [9.187, 4.27, 6.797], [8.59, 6.427, 2.28], [8.375, 1.546, 3.512], [0.864, 8.245, 1.969], [9.839, 7.116, 4.502], [8.541, 4.278, 1.033], [1.06, 2.555, 10.492], [5.781, 6.547, 0.598], [4.635, 9.146, 6.064], [3.582, 1.769, 4.222], [0.038, 1.581, 4.538], [2.046, 9.509, 6.865], [5.601, 0.727, 2.997], [3.535, 6.377, 2.316], [1.705, 7.363, 4.538], [7.231, 2.876, 5.526], [2.976, 10.549, 9.028], [9.571, 7.362, 10.667], [1.315, 0.666, 1.959], [10.115, 9.608, 5.708], [6.612, 3.651, 7.839], [3.574, 7.91, 0.172], [8.294, 9.764, 0.552], [4.667, 3.763, 5.335], [5.122, 1.628, 8.118], [7.274, 5.621, 5.202], [3.046, 3.267, 2.01], [7.696, 9.646, 7.697], [9.168, 1.359, 1.1], [9.671, 9.954, 2.693], [4.517, 5.511, 9.072], [2.704, 1.268, 6.44], [5.841, 6.6, 3.223], [0.664, 1.479, 7.945], [9.075, 1.717, 6.802], [10.411, 8.657, 8.189], [3.285, 7.576, 8.125], [0.044, 3.151, 2.235], [1.48, 6.334, 6.848], [7.549, 8.497, 5.534], [3.092, 3.876, 7.666], [2.432, 5.1, 10.628], [8.974, 6.95, 7.114], [7.161, 7.888, 9.721], [5.638, 9.265, 0.572]], "Ta": [[10.44, 3.163, 7.936], [10.308, 1.322, 2.616], [7.068, 1.8, 7.26], [5.121, 7.963, 1.912], [1.572, 3.813, 1.091]], "Zr": [[0.764, 0.424, 6.173], [5.665, 2.199, 4.398], [3.181, 0.136, 3.127], [6.934, 9.946, 9.733], [10.044, 6.604, 8.79], [0.281, 8.697, 3.974], [4.917, 2.325, 1.266], [7.774, 6.282, 0.345]]}}, "run_times": ["melt and quench on the learned potential PET-MAD-S 1.6 (with VASP's single points, to correct its pressure), 6 runs (100 to 103 atoms): 6,001 to 9,213 s each on 4 vCPUs (AMD EPYC).", "r²SCAN+rVV10 relaxation in VASP, 6 runs (100 to 103 atoms): 402 to 983 s each on 16 vCPUs (AMD EPYC, Intel Xeon).", "r²SCAN response to a field in VASP, 4 runs (100 to 103 atoms): 1,976 to 2,183 s each on 16 vCPUs (AMD EPYC).", "r²SCAN+rVV10 force constants in VASP, 4 runs (100 to 103 atoms): 605 to 872 s each on 16 vCPUs (AMD EPYC, Intel Xeon).", "r²SCAN+rVV10 elastic constants in VASP, 5 runs (100 to 103 atoms): 826 to 1,768 s each on 16 vCPUs (AMD EPYC, Intel Xeon).", "HSE06 levels in VASP, 4 runs (100 to 103 atoms): 333 to 378 s each on 16 vCPUs (AMD EPYC).", "r²SCAN optical spectrum in VASP, 4 runs (100 to 103 atoms): 604 to 858 s each on 16 vCPUs (AMD EPYC, Intel Xeon).", "r²SCAN+rVV10 elastic constants in VASP, with no result: 1,316 s on 16 vCPUs (AMD EPYC)."]}